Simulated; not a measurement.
{"formula": "Pd2RhO4", "space_group": "C2/m", "property": "electric field gradients and quadrupole couplings", "method": {"name": "r²SCAN", "program": "dft", "known_error": "In our tests on 74 crystals, none a known magnet or with a U, 83 quadrupole couplings lay typically 10% from the measured ones, but small ones can be far off, and in four salts with nearly degenerate d orbitals Fe's Mössbauer splittings were mostly 1.6 to 3 times too large."}, "notes": ["The gradients are for atoms at rest. Vzz is the tensor's principal value of largest size. A coupling is the size of eQVzz/h, for the isotope's tabulated quadrupole moment Q (Stone, IAEA, INDC(NDS)-0833, 2021). A site's number counts its element's sites in the structure's order.", "The gradients are those of the magnetic state, whose order, uneven filling of the orbitals or slight distortion can give a site a gradient or an asymmetry that the structure's symmetry forbids. Where it makes a site's atoms differ, the largest is given. An NQR line leaves out the hyperfine field of that order, which would split it.", "The remaining notes are on the crystal's structure and ground state.", "Without a U, r²SCAN can turn an insulating oxide or halide with moments into a metal.", "r²SCAN can give a metal moments that are too large, or that the real one lacks, and can choose the wrong order."], "caution": "Some of these results are doubtful; see the notes after them.", "values": {"sites": {"Pd": {"Vzz_1e21_V_per_m2": null}, "Rh": {"Vzz_1e21_V_per_m2": 2.31, "asymmetry": 0.8}, "O1": {"Vzz_1e21_V_per_m2": -4.42, "asymmetry": 0.36, "Vzz_axis": "along b", "isotope": "17O", "quadrupole_coupling_size_MHz": 2.74, "highest_NQR_line_MHz": 0.801}, "O2": {"Vzz_1e21_V_per_m2": -8.0, "asymmetry": 0.35, "Vzz_axis": "at 85° to its shortest bond (to Pd)", "isotope": "17O", "quadrupole_coupling_size_MHz": 4.95, "highest_NQR_line_MHz": 1.45}}}, "structure": {"cell": {"a": 12.13, "b": 3.12, "c": 4.374, "beta": 109.97}, "sites": [["Pd", "4i", 0.2945, 0, 0.3422], ["Rh", "2a", 0, 0, 0], ["O", "4i", 0.153, 0, 0.9294], ["O", "4i", 0.4427, 0, 0.7086]], "relaxed_in": "r²SCAN", "starting_structure": "a calculated one from the Alexandria database"}, "ground_state": {"method": "r²SCAN", "program": "dft", "energy_above_hull_meV_per_atom": 109, "magnetic_order": "ferromagnetic", "kind_of_order_is_decided_in_this_method": false}, "notes_on_the_results": {"notes": ["In 10²¹ V/m², Vzz comes out as +3.36 (asymmetry 0.47) at Pd. That isn't given as a value, since it's what is left of large parts that cancel, on which our codes have disagreed.", "By Löwdin's projections, O1's p orbital along the axis of Vzz holds 1.70 electrons, and the two across it 1.60 each on average; O2's p orbital along the axis of Vzz holds 1.71 electrons, and the two across it 1.55 each on average. These counts move charge from anions to cations, so they compare only between sites with like neighbours, and to about 0.03 electron. In our tests an imbalance of under 0.2 electron followed the gradient poorly.", "At Rh, a coarser mesh of k-points may change the gradient by up to a quarter, or by 0.04 × 10²¹ V/m² where it is small.", "The remaining notes are on the crystal's structure and ground state.", "The magnetic order is undecided, since the lowest states are too close to rank with confidence.", "The ground state leaves out spin–orbit coupling, which is strong on Rh, and can change or remove the moments, and with them the order and any gap."]}, "run_times": {"this_property": ["r²SCAN single point with electric field gradients, 2 runs (7 atoms, spin-polarised): 28 s (2,560 k-points) and 2.6 min (5,400 k-points) on 16 vCPUs.", "r²SCAN single point (7 atoms, 1,536 k-points, spin-polarised): 57 s on 16 vCPUs (Intel Xeon).", "Together these used 65 vCPU-minutes."]}}